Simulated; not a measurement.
{"material": "amorphous SiO₂/largely crystalline HfO₂ with an oxide layer of Eu, at 3.6×10¹⁴ cations/cm²", "family": "thinner and thicker dipole layers between amorphous silica and largely crystalline hafnia", "design": {"dopant": "Eu", "codopant": null, "share": 50, "cations": 4}, "added_cations_1e14_per_cm2": {"Eu": 3.63}, "method": "Learned potentials made this structure. NEP89 quenched the two films, and PET-MAD relaxed them, and then, with every mass set to 25 u, melted the middle of the stack at 5000 K, held it at 3200 K for 4.5 ps, cooled it to 1400 K in 9 ps and then to 100 K, and relaxed it. r²SCAN in VASP at 420 eV (PAW, Γ point, dipole correction) then relaxed it for up to 12 steps, towards 0.12 eV/Å. Atoms tagged 0 stayed where the potentials put them, and those tagged 2 moved as one body. A threshold shift is the vacuum step of a blank, which is the same stack with a layer of HfO₂, less this stack's. The learned potential is poor for open 4f shells, so it melted Y in place of Eu, and only the DFT relaxation tells the two apart. There Eu is trivalent, with its 4f electrons held in the core, so their levels are left out of the gap. Our DFT code has no PAW file of Eu, Gd or Yb with 4f in the core, so VASP calculated these cells. The undoped ones are our DFT code's. The blank's layer has as many cations as this one. What HSE06 adds to the blank is taken from a blank with eight. No cell was tested for whether bonds still join the silica to the hafnia.", "check_against_measurements": "At this dose the method failed its check. With La, Al and Y, mean shifts from the blank were 0.165 V off, where predicting no shift gives 0.166, though the three came out in the measured order. From the stack with no layer, which wasn't the check's zero, they were 0.05 V off. The measured values were interpolated or scaled from other doses, and the other elements and quantities are unchecked at this one. No measured shift was compared for Eu.", "limits": "There is no silicon channel, gate metal or fixed charge, and the layer was put at the interface by hand. The potentials have no explicit long-range electrostatics. PET-MAD's energies favour large dipoles more than r²SCAN's do, so it probably exaggerates differences between layers. The slab's free faces can set its gap. The melt's height is fixed by an assumed volume for each oxide, which the added thickness mostly repeats.", "note": "This is one small glass. Its step scatters from glass to glass by 0.6 to 1.2 V, depending on the layer, so only the mean of many is a prediction. A state's shares are of its weight inside VASP's PAW spheres, and another division would give other shares.", "zero_of_the_shifts": "The blank only adds HfO₂ to HfO₂, which should shift nothing, yet its vacuum step lies 0.21 ± 0.05 V from that of the stack with no layer, for an unknown cause. So the zero of these shifts is unsure by about that much, and those from the blank were mostly more negative than the measured ones.", "threshold_shift_of_all_cells_V": {"mean": -0.26, "standard_error": 0.078, "cells": 127, "mean_from_the_stack_with_no_layer": -0.049}, "r2SCAN": {"vacuum_step_hafnia_less_silica_eV": -1.128, "slab_gap_eV": 4.361, "highest_filled_state_shares": {"O": 0.82, "Si": 0.0, "Hf": 0.06, "Eu": 0.11}, "lowest_empty_state_shares": {"O": 0.15, "Si": 0.0, "Hf": 0.8, "Eu": 0.04}, "threshold_shift_V": 0.803, "largest_force_left_eV_per_angstrom": 0.092, "dopants": {"Eu": {"effective_coordination_number": 4.81, "oxygen_bond_angstrom": 2.3, "share_of_its_oxygens_on_Si": 0.25, "share_of_its_oxygens_on_Hf": 0.75}}, "Si_O_Si_bridges": 45, "oxygens_on_one_Si": 6, "O_O_bonds": 0}, "structure_from_the_learned_potentials": {"cell_angstrom": [10.5, 10.5, 28.0], "elements": "O Si O O O O Si O O O Si O O O Si O O Si O Si O Si O O O Si O Si Si O Si Si O O O O Si O O O O O Si O O O O O Si Si Si Si O O O O O O O O Si O O Si Si Si O O Si O Si O Hf O O O Hf Hf Hf O O O Hf Hf O O O Hf Hf O O Hf O O O O Hf O O Hf Hf Hf O O O O O O Hf O Hf O O O O O Hf O Hf Hf O Hf O Hf O O O O O O Hf O Hf O O O O O Hf Hf O O O O Eu O O Eu Eu O O O O Eu", "tags": "1010111101100101101110101000101111011100001000010010101001000001011011002222222111221221121211111221122211222111212121212121212122112212121112111111111111", "positions_angstrom": [[5.418, 8.904, 12.452], [9.276, 6.598, 8.885], [1.8, 9.794, 10.638], [2.996, 5.014, 5.168], [6.791, 1.313, 11.428], [9.39, 5.701, 12.639], [1.652, 3.809, 14.175], [0.166, 10.367, 12.42], [1.563, 6.036, 6.899], [8.524, 6.222, 10.243], [1.229, 9.17, 12.027], [9.256, 2.443, 7.453], [2.486, 1.594, 8.892], [8.878, 1.76, 12.895], [8.118, 1.306, 7.342], [9.154, 0.681, 10.462], [4.563, 4.339, 17.364], [5.619, 5.34, 8.439], [2.256, 9.043, 13.261], [2.861, 0.362, 9.972], [7.883, 9.894, 12.846], [3.418, 9.474, 7.422], [2.754, 3.01, 13.252], [8.483, 7.932, 8.367], [3.468, 1.221, 11.244], [4.455, 5.193, 5.871], [5.246, 6.572, 5.509], [1.819, 4.564, 6.235], [6.881, 8.949, 11.903], [4.248, 5.209, 7.529], [3.426, 2.786, 11.766], [1.014, 3.643, 10.318], [1.3, 5.229, 13.368], [0.381, 2.431, 11.244], [0.328, 7.123, 8.831], [7.62, 7.525, 12.33], [9.957, 1.196, 11.781], [0.569, 5.128, 10.823], [0.644, 3.569, 8.74], [4.739, 2.2, 7.585], [10.146, 8.079, 6.457], [4.772, 8.794, 6.846], [8.096, 6.073, 11.767], [6.522, 4.073, 7.92], [7.016, 1.912, 6.308], [3.622, 9.763, 9.025], [6.17, 6.789, 7.967], [7.098, 9.493, 10.37], [5.922, 2.996, 6.829], [5.887, 7.631, 6.593], [7.554, 0.565, 10.186], [8.675, 8.676, 6.941], [6.106, 6.113, 15.367], [8.685, 10.321, 6.99], [2.588, 3.621, 10.651], [0.257, 4.085, 6.132], [2.465, 3.141, 6.757], [6.986, 4.955, 12.072], [2.119, 8.528, 7.275], [7.323, 1.287, 8.756], [10.026, 3.853, 7.586], [3.101, 0.407, 6.689], [5.366, 3.873, 5.569], [5.367, 5.011, 11.644], [0.922, 7.451, 7.338], [7.427, 0.997, 12.91], [4.881, 3.464, 11.802], [9.201, 5.213, 7.986], [0.438, 5.967, 12.2], [5.382, 5.351, 10.029], [3.167, 1.871, 7.437], [7.318, 8.254, 6.103], [9.749, 2.555, 21.302], [8.394, 9.558, 22.763], [3.143, 6.054, 22.773], [8.393, 6.054, 22.764], [9.762, 6.053, 21.296], [7.092, 4.302, 22.402], [9.761, 9.556, 21.294], [9.828, 4.058, 16.969], [6.435, 1.118, 14.138], [6.722, 2.993, 15.952], [1.847, 7.804, 22.403], [7.098, 7.805, 22.394], [1.665, 9.595, 18.73], [8.335, 0.818, 20.812], [5.944, 2.556, 22.831], [3.053, 4.366, 18.701], [8.402, 7.724, 18.703], [3.085, 4.297, 20.822], [1.879, 4.348, 15.72], [1.839, 0.806, 22.41], [6.77, 8.86, 15.228], [4.157, 9.576, 19.106], [9.474, 6.045, 19.168], [7.392, 5.212, 17.549], [5.553, 6.239, 17.336], [0.691, 2.555, 22.832], [5.614, 4.302, 21.018], [5.844, 0.027, 15.7], [8.66, 4.215, 18.698], [4.509, 6.055, 21.3], [0.366, 4.302, 21.019], [5.954, 6.06, 22.822], [1.917, 2.743, 18.129], [9.68, 2.522, 19.235], [3.098, 7.807, 20.818], [5.613, 0.809, 21.018], [4.497, 2.556, 21.309], [4.315, 6.141, 19.188], [3.103, 0.74, 18.537], [7.182, 2.733, 18.852], [5.955, 9.553, 22.824], [6.593, 7.726, 18.205], [5.624, 7.806, 21.006], [0.045, 9.596, 15.213], [7.092, 0.807, 22.401], [6.92, 0.512, 17.4], [4.509, 9.556, 21.302], [0.188, 9.668, 17.345], [3.135, 2.558, 22.791], [2.998, 7.858, 18.511], [8.336, 4.296, 20.814], [8.345, 1.016, 18.679], [0.702, 6.058, 22.827], [9.269, 9.619, 19.078], [3.143, 9.558, 22.774], [4.24, 2.483, 19.216], [0.365, 0.809, 21.019], [3.084, 0.818, 20.823], [5.681, 2.617, 17.515], [4.102, 7.493, 16.9], [1.84, 4.302, 22.409], [8.386, 2.556, 22.782], [1.703, 8.19, 16.573], [0.376, 7.805, 21.009], [9.76, 1.007, 17.173], [8.349, 7.807, 20.809], [0.619, 2.486, 16.591], [2.142, 9.598, 15.174], [9.497, 8.03, 17.066], [0.701, 9.552, 22.825], [4.432, 1.093, 16.996], [9.352, 6.309, 15.162], [7.786, 4.742, 15.362], [1.8, 0.574, 16.594], [1.87, 5.987, 18.337], [4.982, 7.624, 14.127], [8.81, 8.352, 14.717], [0.554, 2.659, 14.571], [4.649, 6.058, 12.591], [0.623, 7.597, 11.963], [4.141, 9.585, 15.132], [0.548, 6.07, 16.503]]}, "structure_after_r2SCAN": {"cell_angstrom": [10.5, 10.5, 28.0], "elements": "O Si O O O O Si O O O Si O O O Si O O Si O Si O Si O O O Si O Si Si O Si Si O O O O Si O O O O O Si O O O O O Si Si Si Si O O O O O O O O Si O O Si Si Si O O Si O Si O Hf O O O Hf Hf Hf O O O Hf Hf O O O Hf Hf O O Hf O O O O Hf O O Hf Hf Hf O O O O O O Hf O Hf O O O O O Hf O Hf Hf O Hf O Hf O O O O O O Hf O Hf O O O O O Hf Hf O O O O Eu O O Eu Eu O O O O Eu", "tags": "1010111101100101101110101000101111011100001000010010101001000001011011002222222111221221121211111221122211222111212121212121212122112212121112111111111111", "positions_angstrom": [[5.433, 8.977, 12.293], [9.276, 6.598, 8.885], [1.81, 9.866, 10.648], [2.996, 5.014, 5.168], [6.824, 1.476, 11.332], [9.381, 5.692, 12.597], [1.761, 4.044, 14.119], [0.151, 10.422, 12.402], [1.563, 6.036, 6.899], [8.506, 6.209, 10.225], [1.22, 9.218, 12.01], [9.256, 2.443, 7.453], [2.486, 1.594, 8.892], [8.92, 1.899, 12.824], [8.118, 1.306, 7.342], [9.214, 0.783, 10.422], [4.708, 4.874, 17.139], [5.619, 5.34, 8.439], [2.242, 9.092, 13.254], [2.894, 0.392, 9.973], [7.822, 10.099, 12.774], [3.418, 9.474, 7.422], [2.78, 3.143, 13.192], [8.483, 7.932, 8.367], [3.506, 1.286, 11.231], [4.455, 5.193, 5.871], [5.246, 6.572, 5.509], [1.819, 4.564, 6.235], [6.921, 9.056, 11.835], [4.248, 5.209, 7.529], [3.478, 2.869, 11.723], [1.066, 3.697, 10.298], [1.364, 5.449, 13.323], [0.485, 2.475, 11.239], [0.328, 7.123, 8.831], [7.772, 7.704, 12.245], [10.002, 1.288, 11.75], [0.592, 5.171, 10.808], [0.644, 3.569, 8.74], [4.739, 2.2, 7.585], [10.146, 8.079, 6.457], [4.772, 8.794, 6.846], [8.099, 6.192, 11.756], [6.522, 4.073, 7.92], [7.016, 1.912, 6.308], [3.622, 9.763, 9.025], [6.17, 6.789, 7.967], [7.175, 9.58, 10.314], [5.922, 2.996, 6.829], [5.887, 7.631, 6.593], [7.614, 0.643, 10.173], [8.675, 8.676, 6.941], [6.143, 6.542, 15.122], [8.685, 10.321, 6.99], [2.653, 3.688, 10.582], [0.257, 4.085, 6.132], [2.465, 3.141, 6.757], [6.922, 5.184, 12.177], [2.119, 8.528, 7.275], [7.323, 1.287, 8.756], [10.026, 3.853, 7.586], [3.101, 0.407, 6.689], [5.366, 3.873, 5.569], [5.318, 5.137, 11.657], [0.922, 7.451, 7.338], [7.427, 1.22, 12.826], [4.928, 3.557, 11.806], [9.201, 5.213, 7.986], [0.424, 6.055, 12.155], [5.411, 5.398, 10.03], [3.167, 1.871, 7.437], [7.318, 8.254, 6.103], [9.862, 3.128, 21.034], [8.507, 10.132, 22.495], [3.256, 6.628, 22.504], [8.506, 6.628, 22.496], [9.874, 6.627, 21.027], [7.205, 4.875, 22.133], [9.874, 10.129, 21.026], [9.955, 4.618, 16.754], [6.446, 1.446, 14.033], [6.82, 3.478, 15.699], [1.96, 8.378, 22.134], [7.211, 8.378, 22.126], [1.775, 10.113, 18.592], [8.448, 1.392, 20.544], [6.057, 3.13, 22.562], [3.193, 4.904, 18.451], [8.505, 8.261, 18.476], [3.198, 4.87, 20.553], [2.074, 4.634, 15.623], [1.952, 1.38, 22.141], [6.759, 9.267, 15.216], [4.282, 10.124, 18.824], [9.58, 6.597, 18.927], [7.535, 5.773, 17.257], [5.705, 6.744, 17.108], [0.804, 3.128, 22.564], [5.727, 4.876, 20.749], [5.83, 0.416, 15.606], [8.757, 4.783, 18.436], [4.622, 6.628, 21.032], [0.478, 4.876, 20.751], [6.066, 6.633, 22.554], [2.022, 3.267, 18.042], [9.786, 3.091, 18.959], [3.21, 8.38, 20.55], [5.726, 1.382, 20.75], [4.61, 3.13, 21.041], [4.458, 6.698, 18.929], [3.192, 1.301, 18.328], [7.301, 3.307, 18.572], [6.067, 10.127, 22.556], [6.696, 8.247, 18.004], [5.737, 8.38, 20.738], [0.123, 10.177, 15.11], [7.205, 1.381, 22.133], [6.953, 1.053, 17.242], [4.621, 10.13, 21.034], [0.304, 10.195, 17.219], [3.248, 3.131, 22.522], [3.146, 8.407, 18.256], [8.449, 4.869, 20.545], [8.412, 1.573, 18.451], [0.815, 6.632, 22.558], [9.35, 10.162, 18.846], [3.256, 10.131, 22.506], [4.38, 3.046, 18.971], [0.478, 1.382, 20.75], [3.197, 1.392, 20.555], [5.787, 3.127, 17.26], [4.216, 7.953, 16.6], [1.953, 4.875, 22.14], [8.498, 3.13, 22.513], [1.858, 8.799, 16.419], [0.489, 8.379, 20.741], [9.827, 1.5, 16.998], [8.462, 8.38, 20.54], [0.681, 2.979, 16.556], [2.155, 10.166, 14.988], [9.668, 8.52, 16.886], [0.814, 10.126, 22.557], [4.488, 1.634, 16.782], [9.488, 6.848, 14.882], [7.875, 5.203, 14.97], [1.886, 1.11, 16.504], [2.031, 6.534, 18.108], [4.738, 7.903, 14.05], [8.857, 8.895, 14.614], [0.577, 3.01, 14.534], [4.495, 6.168, 12.525], [0.568, 7.682, 11.894], [4.127, 10.123, 14.907], [0.677, 6.569, 16.247]]}, "run_times": ["melt and quench of 2 cells with the learned potential PET-MAD, 64 runs (154 atoms): 1,886 to 5,614 s each on 4 vCPUs (AMD EPYC, Intel Xeon).", "r²SCAN relaxation in VASP, 127 runs (154 atoms): 874 to 3,984 s each on 16 vCPUs (AMD EPYC, Intel Xeon).", "HSE06 single point in VASP, 4 runs (154 atoms): 1,485 to 1,872 s each on 16 vCPUs (AMD EPYC, Intel Xeon)."]}